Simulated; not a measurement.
{"formula": "KMnPuCl6", "space_group": "P-31c", "property": "relaxed structure and formation energy", "method": {"name": "r²SCAN+U+rVV10 (U = 1.7 eV on Mn)", "program": "dft", "known_error": "On oxides and halides with a U in our tests, it missed measured formation enthalpies by 0.03 eV per atom and volumes by 2% on average."}, "notes": ["A learned potential took the relaxation's first steps, and DFT finished it. No distortion of lower symmetry was looked for, except any that an order of spins or orbitals brings, so the crystal may be unstable against one.", "The values with spin–orbit coupling rest on a further run, with no atom moved and the spins started along c. All the others leave it out. With Pa to Cm we haven't tested the coupling's effect on the formation energy against measurement, and it can differ much between functionals and between programs.", "The hull is built from a list of measured and predicted phases of these elements, in the same method. Most of those were relaxed by a learned potential and then loosely by DFT, which in a few left the potential's cell as it was.", "The energies of the metals with a U, and of O₂, F₂ and Cl₂, each have a shift that is fitted to measured formation enthalpies.", "The density takes Pu's mass number as 244.", "Our list of phases has no other structure of this formula, so none was compared.", "A partly filled 5f shell has several states in r²SCAN, and a calculation can end in one that is up to 0.1 eV per atom above the lowest, with another gap and another ranking of the magnetic orders.", "The moments on plutonium are the spins alone, without the orbital moment, which opposes the spin and is usually as large or larger. The real moments on plutonium, and their order, may be quite different, or they may vanish. With five 5f electrons plutonium's real moment is about 1 μB at most, and with six it is zero, so a larger spin here doesn't mean a larger real moment.", "Plutonium has no stable isotope, so this crystal is radioactive.", "With spin–orbit coupling a gap in r²SCAN+U+rVV10 is usually too narrow, so it needn't be nearer the real one than the gap without.", "r²SCAN+U+rVV10 can choose the wrong magnetic order, or give one to a crystal that really has none."], "caution": "Some of these results are doubtful; see the notes after them.", "values": {"formation_energy_eV_per_atom": -2.1, "energy_above_hull_meV_per_atom": 46, "band_gap_eV": 1.15, "gap_is_direct": true, "least_direct_gap_eV": 1.15, "density_g_per_cm3": 3.45, "volume_Å3_per_atom": 29.45, "magnetic_order": "antiferromagnetic", "kind_of_order_is_decided_in_this_method": true, "net_moment_μB_per_formula_unit": 0.0, "formation_energy_with_spin_orbit_eV_per_atom": -2.088, "band_gap_with_spin_orbit_eV": 0.98, "dimensions_of_bonding": 3, "is_polar": false, "nearest_neighbours_Å": {"Mn–Cl": 2.55, "Pu–Cl": 2.73, "K–Cl": 3.08}, "neighbours": {"K": "6 Cl at 3.08 Å [KCl₆ octahedron]", "Mn": "6 Cl at 2.55 Å [MnCl₆ octahedron, angles 86 to 95°]", "Pu": "6 Cl at 2.73 Å [PuCl₆ octahedron, angles 79 to 95°]", "Cl": "1 Mn at 2.55 Å, 1 Pu at 2.73 Å and 1 K at 3.08 Å"}, "shortest_distances_of_other_pairs_Å": {"Mn–Pu": 3.97}, "lowest_mixture_of_other_formulas": [{"formula": "KMnCl3", "space_group": "Pnma", "share_of_atoms": 0.556, "formation_energy_eV_per_atom": -1.919, "structure_is_from": "the Materials Project"}, {"formula": "PuCl3", "space_group": "P6_3/m", "share_of_atoms": 0.444, "formation_energy_eV_per_atom": -2.43, "structure_is_from": "the Materials Project"}], "energy_above_that_mixture_meV_per_atom": 46}, "structure": {"cell": {"a": 6.87, "c": 12.966}, "sites": [["K", "2b", 0, 0, 0], ["Mn", "2c", "1/3", "2/3", 0.25], ["Pu", "2d", "2/3", "1/3", 0.25], ["Cl", "12i", 0.02, 0.377, 0.1363]], "relaxed_in": "r²SCAN+U+rVV10 (U = 1.7 eV on Mn)", "before_relaxation": {"source": "a calculated one from the Alexandria database", "space_group": "P-31c", "cell": {"a": 6.886, "c": 13.794}, "sites": [["K", "2b", 0, 0, 0], ["Mn", "2c", "1/3", "2/3", 0.25], ["Pu", "2d", "2/3", "1/3", 0.25], ["Cl", "12i", 0.0193, 0.3763, 0.1432]]}}, "notes_on_the_results": {"notes": ["Through its 6 Cl, Mn shares edges with 3 Pu. Through its 6 Cl, Pu shares edges with 3 Mn. That count leaves out K.", "The formation energy is relative to bcc K, Mn's fitted energy, distorted δ-Pu (not its usual form, antiferromagnetic in r²SCAN+rVV10, unlike the real metal) and Cl₂'s fitted energy.", "A distortion to a lower symmetry strains the crystal by up to 0.6% and shifts atoms by up to 0.02 Å, which is averaged out in the structure that is given.", "Occupations of the d shells' natural orbitals, out of 1 for each spin, with U = 1.7 eV on Mn: Mn, majority 1.00 × 3, 0.99 × 2 and minority 0.09 × 2, 0.02 × 3.", "The band gap is direct, at M. r²SCAN puts the filled 5f levels of plutonium too high and the empty ones too low, so the real gap may be much wider than r²SCAN's, as it was by 1.5 to 2 eV in our tests of three dioxides."]}, "run_times": {"relaxation_and_ground_state": ["The learned potential PET-OMat, first guess at the structure, which DFT may not use (18 atoms): 10 s on 4 vCPUs (AMD EPYC).", "r²SCAN+U+rVV10 single point, 3 runs (18 atoms, 32 k-points, spin-polarised): from 31 s (light settings) to 69 s on 4 vCPUs (AMD EPYC), summing to 2.8 min.", "r²SCAN+U+rVV10 single point, 30 runs (spin-polarised): from 22 s (18 atoms, 48 k-points, light settings) to 7.9 min (36 atoms, 54 k-points) on 16 vCPUs, summing to 52 min.", "r²SCAN+U+rVV10 search for the lowest filling of the orbitals (18 atoms, 12 k-points, spin-polarised, light settings): 14 min on 4 vCPUs (AMD EPYC).", "r²SCAN+U+rVV10 relaxation, 3 runs (spin-polarised): from 3.3 min (36 atoms, 8 k-points, 6 steps) to 5.3 min (18 atoms, 16 k-points, 12 steps) on 16 vCPUs, summing to 12 min.", "r²SCAN+U+rVV10 single point with band energies, 3 runs (18 atoms, spin-polarised): from 47 s (18 k-points, bands at 13 k-points) to 3.4 min (75 k-points, bands at 41 k-points) on 16 vCPUs, summing to 6.2 min.", "r²SCAN+U+rVV10+SOC single point with band energies, 2 runs (18 atoms, 18 k-points): 3.9 min (bands at 13 k-points) and 21 min (with a search for the band edges over many further k-points) on 16 vCPUs (AMD EPYC).", "Together these used 27 vCPU-hours."]}}